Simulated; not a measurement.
{"material": "amorphous Er₀.₅Ga₀.₅O₀.₉₁N₀.₃₉ on 4H-SiC", "family": "amorphous insulators on GaN and silicon carbide", "design": {"channel": "4H-SiC", "host": "Er", "guest": "Ga", "share": 0.5, "nitrogen": 0.3}, "what": "one cell of amorphous Er₀.₅Ga₀.₅O₀.₉₁N₀.₃₉", "formula": "Er25Ga25N20O45", "method": "Quenched from the melt with the learned potential PET-MAD, which also gave the vibrations, and relaxed with its cell in r²SCAN (our DFT code). The gap with vibrations is from one snapshot, so its difference from the gap at rest is noisy. A gap is at Γ. It passes over one filled level for every 20 anions, and up to as many empty ones that are spread over fewer than ten atoms. The optical permittivity is from r²SCAN in VASP.", "check_against_measurements": {"summary": "Barriers for holes were compared with 18 photoemission values from three groups, mostly of simple oxides on GaN. A change of insulator within one group's values was 0.63 eV off, against 1.03 eV for predicting no change, but among the metal oxides alone it was hardly better than predicting no change. Barriers for electrons failed the same check (1.6 eV off, no better than no change), and oxynitrides, the interface's own dipole and the other properties are unchecked.", "properties": {"barrier for holes": {"bar": "missed, with an error in a change of 0.63 eV, where 0.5 was allowed and predicting no change gives 1.03", "least_change_taken_as_resolved": "0.65 eV"}}, "failed": {"barrier for electrons": "an error in a change of 1.63 eV, against a bar of 0.50 and 1.60 for predicting no change"}}, "known_limit": "Against 12 measured cases on GaN and SiC, ten of this method's conduction edges were within about 0.8 eV, as often high as low. MgO's was about 3 eV too low, and that of an oxide of Al and Ti 1.5 eV too high. So a change in the barrier for electrons between insulators was no better than predicting none. Where our DFT code holds a lanthanide's 4f shell in the core, it uses pslibrary's PAW files with an added f projector. That projector was set by agreement with VASP, so a repeat in VASP isn't wholly independent.", "caveats": ["The learned potential treated Er as Y. DFT has Er with its 4f shell in the core, so the edges leave out any 4f levels.", "By our own rule, a cell is partly crystallised if its cations' strongest Bragg peak is over half a perfect crystal's. Glassy ones have 0.15 to 0.4 of it, and some lie between.", "The hybrid's gaps of these glasses can miss those of real films by about 2 eV either way. Silica's is 9.9 eV against a measured 8.9 (Afanas'ev and Stesmans, 2000), and MgO's barriers on GaN are 2.3 eV for holes and 0.1 for electrons, against a measured 1.2 and 2.8 (Supardan and colleagues, 2019)."], "quench_ps": 13.8, "partly_crystallised": false, "density_g_cm3": 7.305, "optical_permittivity_zz": 4.294, "gap_ev": {"r2scan": 2.323, "hse06": 3.167, "dielectric_dependent_pbe0": 3.753, "dielectric_dependent_pbe0_with_vibrations": 3.582}, "cations": {"Er": {"anions_around": 6.24, "median_bond_angstrom": 2.297}, "Ga": {"anions_around": 4.0, "median_bond_angstrom": 1.901}}, "largest_force_left_ev_angstrom": 0.051, "structure_from_learned_potential": {"lattice_angstrom": [[11.801, 0.0, 0.0], [0.0, 11.801, 0.0], [0.0, 0.0, 11.801]], "sites_fractional": [["N", 0.7872, 0.7047, 0.2135], ["O", 0.0964, 0.3787, 0.4143], ["Ga", 0.9911, 0.9987, 0.2808], ["N", 0.3964, 0.8903, 0.6405], ["Er", 0.0815, 0.9111, 0.737], ["Er", 0.262, 0.5507, 0.3732], ["Er", 0.7692, 0.3231, 0.4676], ["Er", 0.2768, 0.3141, 0.1473], ["N", 0.8748, 0.2695, 0.2669], ["Ga", 0.5693, 0.2822, 0.7226], ["O", 0.908, 0.968, 0.693], ["Er", 0.3268, 0.6041, 0.0928], ["Ga", 0.7103, 0.9183, 0.9753], ["O", 0.9801, 0.5356, 0.5869], ["Er", 0.9762, 0.1104, 0.5664], ["Ga", 0.4936, 0.7551, 0.9957], ["Er", 0.1011, 0.7981, 0.4478], ["O", 0.4797, 0.7881, 0.4466], ["O", 0.5047, 0.1858, 0.6174], ["Er", 0.4602, 0.2276, 0.4311], ["O", 0.3707, 0.4135, 0.4831], ["Er", 0.2307, 0.3293, 0.5827], ["O", 0.3355, 0.9958, 0.1408], ["Er", 0.4883, 0.0954, 0.1685], ["O", 0.2145, 0.7768, 0.802], ["O", 0.9523, 0.4763, 0.1156], ["Er", 0.5415, 0.4142, 0.2164], ["Ga", 0.854, 0.8313, 0.62], ["O", 0.1868, 0.0493, 0.7826], ["O", 0.7815, 0.7016, 0.6817], ["N", 0.5645, 0.1942, 0.8617], ["O", 0.1055, 0.9687, 0.5548], ["O", 0.3289, 0.194, 0.0169], ["Er", 0.351, 0.0881, 0.6884], ["O", 0.0758, 0.2485, 0.6217], ["O", 0.5164, 0.0622, 0.3509], ["N", 0.1393, 0.6951, 0.0926], ["O", 0.0701, 0.1275, 0.9701], ["O", 0.0715, 0.6076, 0.8659], ["Er", 0.3967, 0.3139, 0.8944], ["Ga", 0.1295, 0.7463, 0.9464], ["Ga", 0.734, 0.5928, 0.3176], ["Ga", 0.7907, 0.1448, 0.2023], ["Ga", 0.3819, 0.743, 0.5714], ["N", 0.8131, 0.0015, 0.2836], ["O", 0.6027, 0.0297, 0.0306], ["O", 0.7599, 0.6158, 0.9626], ["N", 0.7224, 0.8979, 0.5532], ["Ga", 0.0321, 0.2616, 0.3214], ["O", 0.7183, 0.2772, 0.6768], ["Ga", 0.4767, 0.6953, 0.3212], ["Er", 0.4078, 0.9539, 0.4443], ["Ga", 0.6532, 0.2499, 0.996], ["O", 0.4239, 0.2553, 0.245], ["N", 0.088, 0.6216, 0.3624], ["O", 0.3942, 0.9908, 0.8651], ["O", 0.1074, 0.2757, 0.1846], ["O", 0.851, 0.4677, 0.7697], ["Ga", 0.6843, 0.662, 0.0939], ["Er", 0.6084, 0.7949, 0.6902], ["O", 0.628, 0.8109, 0.0557], ["Ga", 0.9977, 0.5099, 0.4306], ["O", 0.5323, 0.3621, 0.0285], ["Er", 0.9735, 0.2702, 0.0554], ["O", 0.0624, 0.8924, 0.9279], ["O", 0.4877, 0.7609, 0.839], ["N", 0.8532, 0.4936, 0.3634], ["O", 0.903, 0.1836, 0.7636], ["Ga", 0.3628, 0.846, 0.7952], ["O", 0.603, 0.3457, 0.3999], ["N", 0.5114, 0.4254, 0.7736], ["N", 0.5267, 0.6067, 0.0574], ["Ga", 0.819, 0.8576, 0.2108], ["Er", 0.1189, 0.628, 0.6763], ["O", 0.3416, 0.4691, 0.2222], ["O", 0.7105, 0.485, 0.1752], ["Er", 0.7471, 0.0766, 0.6955], ["O", 0.0052, 0.772, 0.6135], ["N", 0.667, 0.9407, 0.8194], ["O", 0.235, 0.9181, 0.3717], ["Ga", 0.8458, 0.4191, 0.2196], ["Er", 0.2396, 0.8479, 0.1875], ["Er", 0.9105, 0.5195, 0.9367], ["Ga", 0.7592, 0.0031, 0.4396], ["Er", 0.6228, 0.4924, 0.9265], ["Er", 0.549, 0.4998, 0.5134], ["Er", 0.9941, 0.6511, 0.2051], ["N", 0.7792, 0.3424, 0.9493], ["N", 0.3053, 0.1336, 0.5043], ["N", 0.0486, 0.1117, 0.378], ["Ga", 0.8309, 0.5555, 0.6431], ["Er", 0.2416, 0.0384, 0.9836], ["O", 0.723, 0.4839, 0.561], ["N", 0.7998, 0.1365, 0.5102], ["Ga", 0.3995, 0.5243, 0.7184], ["N", 0.5773, 0.5812, 0.3445], ["N", 0.4743, 0.6326, 0.6332], ["O", 0.3433, 0.7877, 0.025], ["O", 0.9792, 0.8378, 0.3026], ["N", 0.3327, 0.6995, 0.269], ["Er", 0.0922, 0.2123, 0.8022], ["Ga", 0.818, 0.3134, 0.7952], ["O", 0.8483, 0.8929, 0.0523], ["O", 0.0779, 0.9761, 0.1498], ["O", 0.0552, 0.3706, 0.9048], ["Ga", 0.1838, 0.0575, 0.442], ["O", 0.8747, 0.1144, 0.0707], ["O", 0.2378, 0.6881, 0.5358], ["Ga", 0.9781, 0.9954, 0.0273], ["Ga", 0.1722, 0.4729, 0.8728], ["Ga", 0.5486, 0.0366, 0.8812], ["O", 0.6557, 0.2125, 0.1537], ["O", 0.2772, 0.4436, 0.9869], ["O", 0.2844, 0.2532, 0.7527], ["N", 0.2433, 0.4897, 0.7274]]}, "structure_after_r2scan": {"lattice_angstrom": [[11.258, 0.148, -0.19], [0.148, 11.866, -0.137], [-0.19, -0.137, 11.789]], "sites_fractional": [["N", 0.7777, 0.7109, 0.22], ["O", 0.1079, 0.3814, 0.419], ["Ga", 0.9906, 0.0025, 0.2822], ["N", 0.4073, 0.8881, 0.6349], ["Er", 0.0763, 0.9121, 0.7304], ["Er", 0.2597, 0.5385, 0.3743], ["Er", 0.782, 0.3257, 0.4697], ["Er", 0.2821, 0.3076, 0.1434], ["N", 0.8753, 0.2726, 0.2756], ["Ga", 0.569, 0.2876, 0.728], ["O", 0.9021, 0.9732, 0.6779], ["Er", 0.3122, 0.5966, 0.098], ["Ga", 0.7114, 0.92, 0.9749], ["O", 0.984, 0.533, 0.593], ["Er", 0.975, 0.1056, 0.5595], ["Ga", 0.4733, 0.7586, 0.9915], ["Er", 0.1127, 0.7949, 0.4438], ["O", 0.4769, 0.7807, 0.4332], ["O", 0.5213, 0.1719, 0.6248], ["Er", 0.4686, 0.2249, 0.4417], ["O", 0.3778, 0.4, 0.4897], ["Er", 0.2258, 0.3326, 0.5857], ["O", 0.3472, 0.9809, 0.141], ["Er", 0.4945, 0.0892, 0.1743], ["O", 0.2117, 0.7781, 0.7851], ["O", 0.9531, 0.4737, 0.1172], ["Er", 0.5436, 0.3971, 0.2268], ["Ga", 0.8443, 0.8383, 0.6016], ["O", 0.1834, 0.0491, 0.7716], ["O", 0.7838, 0.7105, 0.6768], ["N", 0.5647, 0.1956, 0.8606], ["O", 0.1103, 0.9622, 0.5497], ["O", 0.3417, 0.1826, 0.0196], ["Er", 0.3528, 0.0889, 0.6881], ["O", 0.0679, 0.2477, 0.619], ["O", 0.555, 0.0561, 0.362], ["N", 0.1176, 0.6873, 0.0853], ["O", 0.0758, 0.1315, 0.9689], ["O", 0.0756, 0.6112, 0.8557], ["Er", 0.3957, 0.3108, 0.899], ["Ga", 0.1411, 0.7522, 0.9461], ["Ga", 0.7249, 0.5935, 0.3138], ["Ga", 0.7936, 0.1479, 0.2074], ["Ga", 0.3914, 0.7386, 0.5624], ["N", 0.8104, 0.0045, 0.2831], ["O", 0.6108, 0.0454, 0.0304], ["O", 0.7583, 0.6195, 0.9725], ["N", 0.6986, 0.9079, 0.5464], ["Ga", 0.0412, 0.2614, 0.3226], ["O", 0.7202, 0.2881, 0.6768], ["Ga", 0.464, 0.6852, 0.3088], ["Er", 0.4363, 0.9515, 0.4551], ["Ga", 0.6527, 0.2419, 0.0015], ["O", 0.42, 0.2402, 0.2572], ["N", 0.085, 0.6183, 0.3631], ["O", 0.3918, 0.988, 0.8622], ["O", 0.1098, 0.2762, 0.1839], ["O", 0.8471, 0.4773, 0.7838], ["Ga", 0.6735, 0.6788, 0.0941], ["Er", 0.6105, 0.8006, 0.6967], ["O", 0.6134, 0.8247, 0.0515], ["Ga", 0.9963, 0.5134, 0.435], ["O", 0.5215, 0.3596, 0.0401], ["Er", 0.9717, 0.2736, 0.0476], ["O", 0.072, 0.9012, 0.9246], ["O", 0.4839, 0.7595, 0.8372], ["N", 0.8492, 0.4951, 0.3615], ["O", 0.8997, 0.1829, 0.7698], ["Ga", 0.3601, 0.8482, 0.7821], ["O", 0.6093, 0.3402, 0.403], ["N", 0.5132, 0.4264, 0.7942], ["N", 0.5127, 0.6202, 0.0644], ["Ga", 0.8214, 0.8602, 0.2125], ["Er", 0.1234, 0.6349, 0.6731], ["O", 0.3428, 0.461, 0.2219], ["O", 0.7006, 0.4811, 0.1673], ["Er", 0.7377, 0.088, 0.6886], ["O", 0.0036, 0.7746, 0.5975], ["N", 0.6709, 0.9441, 0.8186], ["O", 0.2541, 0.9141, 0.3728], ["Ga", 0.844, 0.4176, 0.2182], ["Er", 0.2299, 0.8502, 0.1893], ["Er", 0.9233, 0.535, 0.944], ["Ga", 0.7222, 0.0184, 0.4296], ["Er", 0.6257, 0.4854, 0.9554], ["Er", 0.5521, 0.4971, 0.5109], ["Er", 0.986, 0.6471, 0.2074], ["N", 0.7782, 0.3401, 0.9583], ["N", 0.3175, 0.1278, 0.5067], ["N", 0.0547, 0.1134, 0.3795], ["Ga", 0.8322, 0.5596, 0.6535], ["Er", 0.2468, 0.0311, 0.9835], ["O", 0.7304, 0.4837, 0.5614], ["N", 0.7915, 0.1403, 0.5082], ["Ga", 0.4081, 0.5281, 0.7219], ["N", 0.5657, 0.5687, 0.3435], ["N", 0.4855, 0.6293, 0.6336], ["O", 0.3097, 0.789, 0.0117], ["O", 0.9908, 0.8397, 0.2955], ["N", 0.3084, 0.69, 0.266], ["Er", 0.0903, 0.2103, 0.7995], ["Ga", 0.8189, 0.3215, 0.8026], ["O", 0.854, 0.8917, 0.0551], ["O", 0.0829, 0.9824, 0.152], ["O", 0.0506, 0.3714, 0.8996], ["Ga", 0.1936, 0.0492, 0.4434], ["O", 0.8738, 0.1199, 0.0712], ["O", 0.2427, 0.6792, 0.5323], ["Ga", 0.9803, 0.0005, 0.0257], ["Ga", 0.1709, 0.4713, 0.8618], ["Ga", 0.5491, 0.0412, 0.8796], ["O", 0.6502, 0.219, 0.1631], ["O", 0.2733, 0.4387, 0.9857], ["O", 0.2845, 0.2512, 0.7519], ["N", 0.2452, 0.4873, 0.7198]]}, "run_times": ["r²SCAN and HSE06 on the channel's crystal in our DFT code (8 atoms): 8 s on 16 vCPUs (Intel Xeon).", "melt, quench and vibrations of the glass with PET-MAD, 6 runs (115 atoms): 1,894 to 1,980 s each on 4 vCPUs (AMD EPYC).", "r²SCAN relaxation of the glass in our DFT code, 6 runs (115 atoms): 188 to 830 s each on 16 vCPUs (AMD EPYC, Intel Xeon).", "levels of the glass in our DFT code, once with HSE06 and twice with dielectric-dependent PBE0, 6 runs (115 atoms): 333 to 628 s each on 16 vCPUs (AMD EPYC, Intel Xeon).", "melt and quench of the insulator on the channel with PET-MAD, 10 runs (289 atoms): 849 to 2,243 s each on 16 vCPUs (AMD EPYC, Intel Xeon).", "r²SCAN relaxation of the stack in our DFT code, 10 runs (385 atoms): 232 to 567 s each on 16 vCPUs (AMD EPYC, Intel Xeon)."]}